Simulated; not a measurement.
{"material": "amorphous Hf₅₈Zr₂₈La₁₄ oxynitride with 44% N", "family": "amorphous high-κ oxides", "design": {"base": "Hf", "second": "La", "second_percent": 14, "third": "Zr", "third_percent": 28, "fourth": null, "fourth_percent": 0, "nitrogen": 44}, "nominal_atomic_percent": {"Hf": 22.46, "La": 5.42, "N": 26.96, "O": 34.31, "Zr": 10.84}, "method": "One cell of this glass, which learned potentials quenched from the melt and DFT then relaxed. One cell's values scatter about the glass's. Springs kept the hot anions from pairing. So fast a quench leaves more disorder than a real glass has, and the composition may really crystallise or unmix. VASP then calculated the cells in r²SCAN+rVV10 at one k-point, without spin. A cell counts as relaxed if no force is over 0.15 eV/Å. A learned potential proposes how the ions follow a strain or a field, and directions in which it slides are pinned. That can leave one cell's modulus a fifth too high. The moduli are Voigt's averages, an upper bound. Neighbours are counted within 1.32 times the cation's usual distance to its three nearest anions, and their means are over the cations. The mean bond length averages each kind of bond's median. The formation energy is from the elements' crystals and molecules, whose runs had their own cutoff and k-meshes, with no correction. The electrons' responses are plain r²SCAN's. The spectrum is of independent electrons on a finer mesh, with the empty bands raised by HSE06's shift. Tauc's line is fitted where α is 30,000 to 200,000 per cm, and no gap is given where it ends well below the cells' lowest transitions. The index is at 633 nm, from ε∞ in a finite field, with that spectrum's dispersion.", "check_against_measurements": {"summary": "Against measurements on dense films and bulk glasses of oxides and oxynitrides, this method's mean error, and its root-mean-square error in a change, were: density 1% low and 5% (45 cases); Young's modulus 18% low and 21% (29 cases); index 1% high and 3% (34 cases); dielectric constant κ 3% low and 37% (76 cases); Tauc gap 13% low and 23% (31 cases, and 1 with no value). Over amorphous materials of all sorts, they were 1% high and 2% for 50 bond lengths, and 1% high and 13% for 53 coordination numbers. No formation energy or thermal conductivity was compared.", "properties": {"density": {"bar": "met", "least_change_taken_as_resolved": "12%"}, "Young's modulus": {"bar": "missed, with an error in a change of 21% (23% among films), against a bar of 11% and 64% for predicting no change", "least_change_taken_as_resolved": "26%"}, "refractive index": {"bar": "missed, with an error in a change of 4.1% among films, against a bar of 3.5% and 19% for predicting no change", "least_change_taken_as_resolved": "7%"}, "dielectric constant κ": {"bar": "missed, with an error in a change of 37% (45% among films), against a bar of 15% and 90% for predicting no change", "least_change_taken_as_resolved": "57%"}, "Tauc gap": {"bar": "missed, with an error in a change of 23%, against a bar of 9% and 39% for predicting no change", "least_change_taken_as_resolved": "26%"}, "mean bond length": {"bar": "missed, with an error in a change of 2.7% among films, against a bar of 2% and 22% for predicting no change", "least_change_taken_as_resolved": "4%"}, "mean coordination number": {"bar": "missed, with an error in a change of 13% (15% among films), against a bar of 10% and 69% for predicting no change", "least_change_taken_as_resolved": "17%"}}}, "atoms_in_the_cell": {"Hf": 23, "La": 6, "N": 28, "O": 35, "Zr": 11}, "density_g_per_cm3": 8.044, "youngs_modulus_gpa": 123.659, "mean_coordination": 5.875, "mean_bond_length_angstrom": 2.203, "formation_energy_ev_per_atom": -2.761, "static_dielectric_constant": 23.711, "refractive_index": 2.451, "tauc_gap_ev": 3.074, "bulk_modulus_gpa": 111.732, "shear_modulus_gpa": 46.999, "electronic_dielectric_constant": 5.619, "hse06_gap_between_levels_at_gamma_ev": 3.178, "failures": [], "structure_from_the_learned_potential": {"cubic_cell_side_angstrom": 11.273, "positions_angstrom": {"Hf": [[0.336, 10.439, 1.136], [5.754, 3.473, 0.714], [5.889, 10.075, 2.02], [10.921, 4.159, 5.758], [3.425, 9.493, 11.265], [2.207, 8.03, 2.315], [5.081, 6.643, 7.46], [7.064, 4.146, 8.624], [8.282, 8.007, 2.532], [8.951, 11.181, 3.935], [10.513, 3.808, 9.511], [8.462, 6.777, 5.702], [2.971, 3.053, 3.92], [8.268, 5.454, 0.565], [2.018, 0.978, 9.881], [5.944, 4.16, 5.821], [4.583, 6.335, 10.928], [8.598, 1.468, 7.147], [8.241, 1.253, 1.272], [0.323, 8.519, 4.827], [4.323, 1.513, 6.856], [0.079, 1.947, 3.081], [2.661, 6.4, 5.225]], "La": [[5.326, 6.069, 2.977], [2.764, 9.221, 7.878], [11.201, 7.316, 11.0], [0.637, 0.807, 6.512], [1.49, 4.338, 0.815], [5.817, 0.431, 9.985]], "N": [[4.66, 2.56, 5.146], [6.176, 8.342, 7.874], [6.175, 5.516, 0.765], [8.16, 10.152, 2.214], [10.565, 9.84, 10.752], [0.54, 8.005, 8.726], [3.686, 4.574, 11.199], [8.689, 7.629, 0.512], [8.545, 5.849, 2.594], [5.371, 5.605, 9.166], [2.001, 0.058, 0.45], [9.2, 4.979, 5.061], [11.06, 4.541, 7.709], [0.586, 6.213, 5.293], [10.622, 3.821, 3.157], [7.029, 5.724, 7.006], [3.757, 9.865, 2.215], [2.467, 8.274, 4.462], [2.925, 6.706, 7.257], [1.587, 8.725, 0.56], [1.87, 2.425, 2.219], [7.933, 0.355, 10.791], [5.805, 0.943, 1.554], [7.856, 3.35, 1.216], [7.986, 1.619, 3.53], [9.762, 7.85, 4.114], [5.959, 2.961, 9.967], [10.279, 0.816, 1.752]], "O": [[3.778, 7.077, 1.502], [9.266, 7.542, 7.307], [8.113, 11.076, 5.815], [9.947, 0.242, 7.878], [5.712, 10.845, 4.143], [7.196, 8.224, 5.085], [2.966, 5.046, 3.685], [0.801, 6.467, 2.057], [6.286, 8.106, 2.551], [5.838, 0.33, 7.42], [4.515, 9.243, 5.928], [3.571, 10.69, 9.602], [2.981, 2.023, 8.311], [8.562, 9.176, 9.149], [9.978, 2.336, 6.13], [6.518, 4.018, 3.906], [0.584, 9.448, 2.985], [1.165, 5.431, 9.898], [3.452, 0.909, 3.62], [7.183, 2.921, 6.848], [8.831, 2.866, 8.831], [4.787, 5.871, 5.453], [1.118, 10.929, 8.638], [4.563, 3.06, 2.388], [8.243, 5.492, 9.633], [10.842, 0.425, 4.432], [4.822, 3.644, 7.48], [5.602, 9.661, 0.085], [2.997, 0.123, 6.145], [0.666, 2.53, 10.105], [3.677, 7.958, 9.98], [1.274, 2.809, 5.061], [10.258, 4.856, 11.264], [3.665, 1.932, 10.879], [0.322, 9.648, 6.419]], "Zr": [[8.595, 9.728, 11.129], [1.065, 6.196, 8.043], [6.424, 9.672, 6.268], [10.591, 9.662, 8.592], [7.804, 7.34, 8.675], [3.409, 1.082, 1.551], [3.668, 10.246, 4.348], [4.077, 3.61, 9.429], [8.491, 3.777, 3.309], [5.854, 1.687, 3.551], [10.559, 5.956, 3.391]]}}, "structure_relaxed_by_dft": {"cubic_cell_side_angstrom": 11.248, "positions_angstrom": {"Hf": [[0.36, 10.431, 1.123], [5.817, 3.332, 0.724], [5.872, 10.044, 2.035], [10.886, 4.118, 5.705], [3.443, 9.494, 11.202], [2.212, 8.015, 2.283], [5.083, 6.691, 7.463], [7.095, 4.095, 8.573], [8.238, 7.968, 2.527], [8.94, 11.086, 3.95], [10.45, 3.878, 9.502], [8.445, 6.762, 5.771], [2.971, 3.055, 3.905], [8.223, 5.408, 0.549], [2.015, 1.042, 9.881], [5.935, 4.197, 5.802], [4.54, 6.344, 10.87], [8.572, 1.468, 7.1], [8.26, 1.211, 1.301], [0.333, 8.562, 4.797], [4.316, 1.544, 6.86], [0.074, 1.906, 3.157], [2.669, 6.412, 5.228]], "La": [[5.299, 6.005, 2.93], [2.711, 9.22, 7.867], [11.177, 7.289, 10.966], [0.64, 0.825, 6.534], [1.366, 4.258, 0.809], [5.854, 0.419, 9.904]], "N": [[4.633, 2.59, 5.151], [6.244, 8.344, 7.879], [6.098, 5.384, 0.763], [8.139, 10.108, 2.187], [10.527, 9.783, 10.76], [0.568, 8.029, 8.708], [3.399, 4.741, 10.942], [8.521, 7.578, 0.41], [8.534, 5.838, 2.557], [5.479, 5.643, 9.156], [2.032, 0.066, 0.431], [9.155, 4.994, 5.032], [11.004, 4.456, 7.638], [0.588, 6.217, 5.315], [10.628, 3.806, 3.181], [7.005, 5.72, 6.993], [3.75, 9.876, 2.213], [2.457, 8.285, 4.45], [2.891, 6.664, 7.27], [1.609, 8.705, 0.525], [1.838, 2.36, 2.246], [7.932, 0.357, 10.778], [5.821, 0.968, 1.569], [7.848, 3.29, 1.216], [8.0, 1.589, 3.556], [9.753, 7.864, 4.095], [5.958, 2.937, 9.93], [10.284, 0.785, 1.791]], "O": [[3.813, 7.109, 1.472], [9.29, 7.411, 7.412], [8.112, 11.009, 5.814], [9.941, 0.264, 7.846], [5.722, 10.802, 4.14], [7.221, 8.215, 5.067], [2.964, 5.051, 3.687], [0.795, 6.473, 2.06], [6.253, 8.08, 2.562], [5.863, 0.378, 7.38], [4.507, 9.205, 5.958], [3.585, 10.73, 9.561], [2.956, 2.073, 8.291], [8.558, 9.173, 9.117], [9.94, 2.294, 6.011], [6.496, 3.96, 3.883], [0.608, 9.431, 2.932], [0.839, 5.41, 9.8], [3.502, 0.926, 3.631], [7.209, 2.944, 6.763], [8.809, 2.812, 8.772], [4.79, 5.903, 5.447], [1.104, 10.955, 8.671], [4.51, 3.073, 2.363], [8.375, 5.368, 9.584], [10.837, 0.297, 4.459], [4.883, 3.634, 7.479], [5.583, 9.664, 0.088], [3.011, 0.141, 6.149], [0.618, 2.552, 10.115], [3.719, 7.98, 9.882], [1.268, 2.764, 5.039], [10.214, 4.794, 0.139], [3.654, 2.019, 10.902], [0.373, 9.636, 6.437]], "Zr": [[8.55, 9.687, 11.1], [0.956, 6.208, 7.932], [6.434, 9.65, 6.267], [10.576, 9.68, 8.597], [7.798, 7.307, 8.778], [3.412, 1.083, 1.565], [3.67, 10.232, 4.373], [4.073, 3.624, 9.394], [8.485, 3.753, 3.327], [5.844, 1.683, 3.581], [10.525, 5.954, 3.397]]}}, "run_times": ["melt and quench on the learned potential PET-MAD-S 1.6 (with VASP's single points, to correct its pressure), 6 runs (101 to 103 atoms): 7,022 to 10,870 s each on 4 vCPUs (AMD EPYC).", "r²SCAN+rVV10 relaxation in VASP, 6 runs (101 to 103 atoms): 782 to 4,512 s each on 16 vCPUs (AMD EPYC).", "r²SCAN response to a field in VASP, 4 runs (101 to 103 atoms): 3,654 to 5,945 s each on 16 vCPUs (AMD EPYC).", "r²SCAN+rVV10 force constants in VASP, 4 runs (101 to 103 atoms): 813 to 1,852 s each on 16 vCPUs (AMD EPYC, Intel Xeon).", "r²SCAN+rVV10 elastic constants in VASP, 6 runs (101 to 103 atoms): 1,206 to 2,744 s each on 16 vCPUs (AMD EPYC, Intel Xeon).", "HSE06 levels in VASP, 4 runs (101 to 103 atoms): 379 to 656 s each on 16 vCPUs (AMD EPYC).", "r²SCAN optical spectrum in VASP, 4 runs (101 to 103 atoms): 1,246 to 1,779 s each on 16 vCPUs (AMD EPYC).", "r²SCAN response to a field in VASP (again, by damped steps, as the Born charges had missed their sum rule) (101 atoms): 3,484 s on 16 vCPUs (Intel Xeon)."]}